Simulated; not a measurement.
{"title": "Later ligand exchange, on amorphous SiO₂ with 4.1 OH per nm²: first VO(OiPr)₃ binds at O–H and loses OiPr as iPrOH; and in this step the grafted group loses OiPr as iPrOH to another O–H", "sort": "later ligand exchange", "process": "Steps of this sort occur in a precursor's half-cycle of atomic layer deposition. These molecules and this surface are one of many combinations that were calculated for comparison, and need not be a working process.", "equation": "O–H* + O–VO(OiPr)₂* → (O)₂VO(OiPr)* + iPrOH", "notation": "A star marks what is bound to the surface. The atoms before a grafted atom count the surface's hydrogens that its ligands have taken, and it may be bonded to more. OiPr is isopropoxo.", "surface": "amorphous SiO₂ with 4.1 OH per nm², carrying the product of O–H* + VO(OiPr)₃ → O–VO(OiPr)₂* + iPrOH. Its V atom is bonded to one O of the face's own", "molecules": ["VO(OiPr)₃, triisopropoxooxovanadium", "iPrOH, isopropanol"], "series": [{"series": "on amorphous SiO₂ with 4.1 OH per nm²: first VOL₃ binds at O–H and loses L as HL; and in this step the grafted group loses L as HL to another O–H", "what_changes": "the ligand L", "here": "OiPr"}], "method": {"slab": "The slab was cut from a glass that the learned potential PET-MAD-S 1.6 quenched from the melt, and that r²SCAN+rVV10 relaxed to zero stress. Its lower part is held, and the cut bonds there are capped with H or OH. That potential chose which silanols to condense, and annealed the top, and r²SCAN+rVV10 then chose among several forms. This is one patch of 1.5 nm² of one glass, whose sites differ from each other and from other patches'. It has strained small rings, and hollows about 5 Å deep. The first exchange was kept to silanols with another Si's within 3.2 Å, so that a second is in reach. For this record DFT relaxed all but the 34 held atoms of the slab's 124 (VSi₂₉C₆H₂₅O₆₃), in a periodic cell of 12.05 by 12.04 Å at 91° (1.45 nm²) that is 27.5 Å high.", "dft": "Plane-wave PAW DFT in our DFT code, with a cutoff of 540 eV (around which the plane waves fade out), the Γ point alone, Gaussian smearing of 0.01 eV and a dipole correction. Each gas is one molecule in a box, at the same cutoff. Structures were converged on r²SCAN+rVV10's own forces, to 0.03 eV/Å unless a doubt says otherwise, by our optimiser, in which a learned potential only chooses the next point. Each energy is then a single point with a search for lower electronic states, magnetic ones included. The values in HSE06-D3(BJ), rev-vdW-DF2, RPBE and ωB97M-V are such single points on r²SCAN+rVV10's structures, and not those methods' own minima or saddles. RPBE has no dispersion term, so can put a state that dispersion binds, as it does a large adsorbed molecule, far too high.", "search": "Paths were searched with the potential PET-MAD (PET-MAD-S 1.6, learned from r²SCAN without spin), with D3(BJ) added. From 10 choices of reacting atoms it relaxed 224 poses with the bonds half made, tried to climb from 32 of them to saddles, and drove the bonds from 20 other starts, and found 48 paths, repeats included. The choices were of these sorts: at an OH bonded to one Si, with that group's own hydrogen; at an OH bonded to one Si, with the proton of a neighbour, an OH bonded to one Si. A second learned potential made 191 further searches for saddles. 9 of the lowest paths were then tried in DFT. The record gives one that runs downhill from the gas if there is one, and otherwise the lowest, preferring those without side reactions. Each saddle has a negative curvature in DFT, and was followed down on both sides. A lower path, or another reaction altogether, may exist.", "clusters": "A value “on a cluster” is the slab's in ωB97M-V, plus the named method's less ωB97M-V's on C3H17O6Si2V, which is cut from each structure around the reacting atoms, with H on its 8 cut bonds. A gas is its own cluster. Those runs are our DFT code's, all-electron and scalar-relativistic, with the functionals in x2c-TZVPPall with added diffuse functions, and with no counterpoise correction. CCSD(T) is on restricted Hartree–Fock orbitals, with a frozen core and frozen natural orbitals, in x2c-TZVPPall, and MP2 adds the step to x2c-QZVPPall with diffuse functions, without extrapolating. Whatever the cluster leaves out, such as most of a molecule's binding by dispersion, stays the hybrid's. As a test of the cut, the change from r²SCAN+rVV10 to ωB97M-V in the barrier differs by 0.01 eV between cluster and slab, or 2% of that value.", "zero_point_terms": "They are harmonic, from the vibrations of 13 atoms at and around the reacting bonds, with all the others held. Each is for r²SCAN+rVV10's own states, and needn't suit a method whose value is between others. None is given for a value whose free molecule isn't wholly among those atoms.", "warnings": "The optimiser's points go through the program's interface for dynamics, which can warn of a trajectory's energy whenever the search jumps to an unrelated structure. A real change of electronic state at a given structure shows against its single point, and is then listed as a doubt."}, "known_errors": ["This sort of step missed our check against measurements. Against 4 measured apparent activation energies, of silanes with silica's OH and of water with Al–CH₃, with zero-point terms added, r²SCAN+rVV10 was off by 0.27 eV on average (31% of their mean size), and too low in 2. On the same structures the error was 0.26 eV (30%) in HSE06-D3(BJ), 0.28 eV (33%) in rev-vdW-DF2, 0.48 eV (56%) in RPBE. Of 5 differences over 0.3 eV between those cases, r²SCAN+rVV10 had the right sign in 3, and was off by 0.45 eV (55%) on average. One reference was measured in supercritical CO₂, and one is our slope through two measured rates. No barrier of a metal precursor, or on a nitride, was checked. As a rough test of energies, one molecule's ligand exchanges in r²SCAN+rVV10 released this share of a whole cycle's measured heat, which includes the film's condensation: 72% for Al₂O₃.", "In 97 random steps of this kind, searched with one potential, a second search with twice the tries found a path more than 0.1 eV lower, or one with no barrier, in 16, where barriers averaged 0.9 eV. Three slower ones hadn't ended, and neither search can find a mechanism that wasn't among its routes.", "On our structures, mostly of non-metals, VASP's single points repeated 133 of r²SCAN+rVV10's barriers to 0.008 eV on average (1% of their mean size), and 159 reaction energies to 0.012 eV (1%). A finer k-mesh moved such values by under 0.01 eV on average (under 1%), and by 0.17 eV at most.", "Energies are electronic ones, extrapolated to no smearing, with no zero-point, thermal or entropy terms and no spin–orbit coupling. They hold for this slab and coverage, and the slab's size wasn't varied for this case."], "reacting_bonds": {"site_and_mechanism": "at an OH bonded to one Si, with the proton of a neighbour, an OH bonded to one Si", "bonds_to_form": ["H99–O106", "V101–O96"], "bonds_to_break": ["O98–H99"], "pairs_that_the_search_drew_together": ["H97–O98"], "bonds_free_to_break_or_stay": ["V101–O106", "O96–H97"]}, "outcome": "One saddle was found on the path. The path's largest rise is from the surface before the step to the products apart.", "values": [{"quantity": "barrier", "definition": "The energy of the saddle less that of the surface before the step. The path itself starts 0.21 eV above the latter, and no barrier between those two was calculated.", "eV": {"r²SCAN+rVV10": 0.66, "CCSD(T) on a cluster": null, "HSE06-D3(BJ)": 0.86, "rev-vdW-DF2": 0.72, "RPBE": 0.95, "ωB97M-V": 0.87}, "agreement": "The slab's 4 methods with dispersion span 0.21 eV, or 32% of r²SCAN+rVV10's value.", "zero_point_term_to_add_eV": {"r²SCAN+rVV10": -0.15}}, {"quantity": "reverse barrier", "definition": "The energy of the saddle less that of the path's end.", "eV": {"r²SCAN+rVV10": 0.21, "CCSD(T) on a cluster": null, "HSE06-D3(BJ)": 0.25, "rev-vdW-DF2": 0.16, "RPBE": 0.18, "ωB97M-V": 0.36}, "agreement": "The slab's 4 methods with dispersion span 0.20 eV, or 95% of r²SCAN+rVV10's value.", "zero_point_term_to_add_eV": {"r²SCAN+rVV10": -0.18}}, {"quantity": "largest rise", "definition": "Each method's own largest rise from one state to a later one, between the reactants and the products, among the states that it calculated. In r²SCAN+rVV10 it's from the surface before the step to the products apart.", "eV": {"r²SCAN+rVV10": 1.17, "CCSD(T) on a cluster": null, "HSE06-D3(BJ)": 1.23, "rev-vdW-DF2": 1.16, "RPBE": 0.95, "ωB97M-V": 1.14}, "agreement": "The slab's 4 methods with dispersion span 0.09 eV, or 8% of r²SCAN+rVV10's value."}, {"quantity": "reaction energy", "definition": "The energy of the products apart less that of the surface before the step. It's negative where the step releases energy. The surface after was relaxed from this path's end, and may not be in its lowest form.", "eV": {"r²SCAN+rVV10": 1.17, "CCSD(T) on a cluster": null, "HSE06-D3(BJ)": 1.23, "rev-vdW-DF2": 1.16, "RPBE": 0.44, "ωB97M-V": 1.14}, "agreement": "The slab's 4 methods with dispersion agree on the sign, and span 0.09 eV, or 8% of r²SCAN+rVV10's value. RPBE, without dispersion, has the same sign as r²SCAN+rVV10."}, {"quantity": "reaction energy before anything leaves", "definition": "The energy of the path's end less that of the surface before the step.", "eV": {"r²SCAN+rVV10": 0.45, "CCSD(T) on a cluster": null, "HSE06-D3(BJ)": 0.62, "rev-vdW-DF2": 0.56, "RPBE": 0.77, "ωB97M-V": 0.51}, "agreement": "The slab's 4 methods with dispersion agree on the sign, and span 0.17 eV, or 38% of r²SCAN+rVV10's value. RPBE, without dispersion, has the same sign as r²SCAN+rVV10.", "zero_point_term_to_add_eV": {"r²SCAN+rVV10": 0.03}}, {"quantity": "desorption energy of what leaves", "definition": "The energy of the products apart less that of the path's end. It includes the surface's relaxation afterwards, and no barrier to it was searched for.", "eV": {"r²SCAN+rVV10": 0.71, "CCSD(T) on a cluster": null, "HSE06-D3(BJ)": 0.61, "rev-vdW-DF2": 0.6, "RPBE": -0.33, "ωB97M-V": 0.63}, "agreement": "The slab's 4 methods with dispersion agree on the sign, and span 0.11 eV, or 15% of r²SCAN+rVV10's value. RPBE, without dispersion, has the opposite sign to r²SCAN+rVV10."}], "rate_constants": {"about": "log₁₀ of rates in s⁻¹ over one saddle at one site, by harmonic transition-state theory. Each takes its method's energies, and r²SCAN+rVV10's quantum vibrations of the atoms that the zero-point terms cover, with those under 50 cm⁻¹ raised to that. The spread is that of the methods with dispersion. It isn't the whole error, since tunnelling, other paths, anharmonic motion and the other atoms' entropy are left out. None is given where a barrier is too low for the theory, or from a molecule that the method binds by under 3kT. They haven't been checked against measurements, and aren't rates of growth or etching.", "tables": [{"of": "From the surface before the step over the saddle. The products lie above this saddle, so the whole step can be far slower.", "rates": [{"celsius": 100, "log10_per_second": {"r²SCAN+rVV10": 5.4, "HSE06-D3(BJ)": 2.6, "rev-vdW-DF2": 4.5, "RPBE": 1.4, "ωB97M-V": 2.6}, "spread_in_decades": 2.8}, {"celsius": 200, "log10_per_second": {"r²SCAN+rVV10": 6.8, "HSE06-D3(BJ)": 4.6, "rev-vdW-DF2": 6.1, "RPBE": 3.7, "ωB97M-V": 4.6}, "spread_in_decades": 2.2}, {"celsius": 300, "log10_per_second": {"r²SCAN+rVV10": 7.7, "HSE06-D3(BJ)": 5.9, "rev-vdW-DF2": 7.1, "RPBE": 5.1, "ωB97M-V": 5.9}, "spread_in_decades": 1.8}, {"celsius": 400, "log10_per_second": {"r²SCAN+rVV10": 8.3, "HSE06-D3(BJ)": 6.8, "rev-vdW-DF2": 7.8, "RPBE": 6.1, "ωB97M-V": 6.8}, "spread_in_decades": 1.5}]}, {"of": "Backwards from the path's end over the saddle. The molecule can desorb instead, so this doesn't rank gases by how readily they react.", "rates": [{"celsius": 100, "log10_per_second": {"r²SCAN+rVV10": null, "HSE06-D3(BJ)": 11.7, "rev-vdW-DF2": null, "RPBE": null, "ωB97M-V": 10.3}}, {"celsius": 200, "log10_per_second": {"r²SCAN+rVV10": null, "HSE06-D3(BJ)": 12.0, "rev-vdW-DF2": null, "RPBE": null, "ωB97M-V": 10.8}}, {"celsius": 300, "log10_per_second": {"r²SCAN+rVV10": null, "HSE06-D3(BJ)": 12.1, "rev-vdW-DF2": null, "RPBE": null, "ωB97M-V": 11.2}}, {"celsius": 400, "log10_per_second": {"r²SCAN+rVV10": null, "HSE06-D3(BJ)": 12.2, "rev-vdW-DF2": null, "RPBE": null, "ωB97M-V": 11.4}}]}]}, "notes": ["Where two minima follow each other on the path, the saddle between them wasn't located. They can differ in conformation or in bonding.", "A separate search over sites and conformers found no product of this equation alone that lies more than 0.05 eV below this path's.", "CCSD(T) on a cluster gave no energy for the saddle, the path's end and the surface after the step. Its T₁ diagnostic of 0.026 is too large for one reference to be trusted."], "states": {"about": "All of these are r²SCAN+rVV10's, unless a key names another method. An atom's number is its place in the cell, and a bonded neighbour is any atom within about 1.3 times the sum of the covalent radii, which at a saddle can be a mere contact. Energies count from the surface before the step, with any arriving gas far away. An imaginary wavenumber is from DFT's curvature along a direction that the optimiser's model gave, so its size is a lower limit. Stiff vibrations are the harmonic ones above 1300 cm⁻¹, of the atoms around the reacting bonds alone. A slab's gap and edges are those of the whole thin slab at its k-points, surface states and underside included, so they aren't the material's own. Where a molecule has no bound empty level, its LUMO is a state of its box. The dipole is the whole cell's, and is positive where its positive end is on top.", "in_order": [{"state": "the surface before the step", "is": "a minimum", "energy_eV": 0.0, "lengths_Å": {"H99–O106": 3.68, "V101–O96": 4.05, "O98–H99": 0.98, "H97–O98": 2.96, "V101–O106": 1.77, "O96–H97": 0.97}, "stiff_vibrations_per_cm": [1303, 1357, 3023, 3438, 3627], "bonded_neighbours_Å": {"O96": "H97 0.97, Si72 1.63", "H97": "O96 0.97", "O98": "H99 0.98, Si74 1.60", "H99": "O98 0.98", "V101": "O102 1.58, O117 1.73, O106 1.77, O100 1.81", "O106": "C104 1.45, V101 1.77"}, "bader_charges_e": {"O96": -1.46, "H97": 0.63, "O98": -1.5, "H99": 0.66, "V101": 2.25, "O106": -1.09}, "gap_eV": {"r²SCAN+rVV10": 4.06, "HSE06-D3(BJ)": 5.27}, "band_edges_from_the_vacuum_eV": {"r²SCAN+rVV10": {"highest_filled": -7.64, "lowest_empty": -3.57}, "HSE06-D3(BJ)": {"highest_filled": -8.4, "lowest_empty": -3.13}}, "dipole_e_Å": -0.24}, {"state": "the path's start", "is": "a minimum", "energy_eV": 0.21, "lengths_Å": {"H99–O106": 1.89, "V101–O96": 3.63, "O98–H99": 0.98, "H97–O98": 1.84, "V101–O106": 1.78, "O96–H97": 0.97}}, {"state": "intermediate 1", "is": "a minimum", "energy_eV": 0.44, "lengths_Å": {"H99–O106": 1.54, "V101–O96": 2.41, "O98–H99": 1.0, "H97–O98": 1.67, "V101–O106": 1.82, "O96–H97": 0.99}}, {"state": "the saddle", "is": "a saddle", "energy_eV": 0.66, "lengths_Å": {"H99–O106": 1.14, "V101–O96": 2.11, "O98–H99": 1.24, "H97–O98": 1.24, "V101–O106": 1.93, "O96–H97": 1.18}, "angles_deg": {"O98–H99–O106": 162, "V101–O106–H99": 118, "O106–V101–O96": 81, "H97–O96–V101": 110}, "imaginary_wavenumber_per_cm": 839, "stiff_vibrations_per_cm": [1311, 1336, 1421, 1592, 1758, 3031], "bonded_neighbours_Å": {"O96": "H97 1.18, Si72 1.64, V101 2.11", "H97": "O96 1.18, O98 1.24", "O98": "H97 1.24, H99 1.24, Si74 1.61", "H99": "O106 1.14, O98 1.24", "V101": "O102 1.57, O117 1.79, O100 1.81, O106 1.93, O96 2.11", "O106": "H99 1.14, C104 1.45, V101 1.93"}, "bader_charges_e": {"O96": -1.49, "H97": 0.65, "O98": -1.48, "H99": 0.65, "V101": 2.29, "O106": -1.18}, "gap_eV": {"r²SCAN+rVV10": 2.9, "HSE06-D3(BJ)": 4.17}, "dipole_e_Å": -0.06}, {"state": "the path's end", "is": "a minimum", "energy_eV": 0.45, "lengths_Å": {"H99–O106": 1.0, "V101–O96": 1.94, "O98–H99": 1.55, "H97–O98": 0.99, "V101–O106": 2.03, "O96–H97": 1.68}, "stiff_vibrations_per_cm": [1313, 1350, 1527, 3011, 3069, 3249], "bonded_neighbours_Å": {"O96": "Si72 1.63, V101 1.94", "H97": "O98 0.99", "O98": "H97 0.99, Si74 1.63", "H99": "O106 1.00", "V101": "O102 1.57, O100 1.80, O117 1.81, O96 1.94, O106 2.03", "O106": "H99 1.00, C104 1.46, V101 2.03"}, "bader_charges_e": {"O96": -1.47, "H97": 0.65, "O98": -1.46, "H99": 0.66, "V101": 2.3, "O106": -1.2}, "gap_eV": {"r²SCAN+rVV10": 2.83, "HSE06-D3(BJ)": 4.12}, "dipole_e_Å": -0.06}, {"state": "the surface after the step", "is": "a minimum", "lengths_Å": {"V101–O96": 1.82, "H97–O98": 0.97, "O96–H97": 1.79}, "stiff_vibrations_per_cm": [3640], "bonded_neighbours_Å": {"O96": "Si72 1.64, V101 1.82", "H97": "O98 0.97", "O98": "H97 0.97, Si74 1.60", "V101": "O102 1.57, O117 1.75, O100 1.77, O96 1.82"}, "bader_charges_e": {"O96": -1.41, "H97": 0.64, "O98": -1.47, "V101": 2.26}, "gap_eV": {"r²SCAN+rVV10": 3.87, "HSE06-D3(BJ)": 5.23}, "band_edges_from_the_vacuum_eV": {"r²SCAN+rVV10": {"highest_filled": -7.99, "lowest_empty": -4.12}, "HSE06-D3(BJ)": {"highest_filled": -8.87, "lowest_empty": -3.64}}, "dipole_e_Å": -0.26}, {"state": "the leaving gas", "is": "a molecule of C₃H₈O", "lengths_Å": {"H99–O106": 0.96}, "stiff_vibrations_per_cm": [1339, 1391, 2949, 3810], "bonded_neighbours_Å": {"H99": "O106 0.96", "O106": "H99 0.96, C104 1.43"}, "bader_charges_e": {"H99": 0.55, "O106": -1.11}, "homo_lumo_gap_eV": {"r²SCAN+rVV10": 6.3, "HSE06-D3(BJ)": 6.89}}]}, "structures": {"about": "Positions in Å of the reacting groups and the atoms that hold them, with the vacuum along +z. The slab is periodic in its plane, so two bonded atoms may be printed a cell apart. The minima and saddles are r²SCAN+rVV10's.", "the path's start": "Si72 8.20 6.47 14.73; Si74 7.49 1.79 14.87; O96 8.30 5.16 15.65; H97 7.61 4.49 15.70; O98 7.49 2.72 16.19; H99 8.37 2.89 16.59; O100 11.26 5.32 15.80; V101 11.48 4.09 17.04; O102 12.08 4.70 18.36; C103 8.61 3.58 19.39; C104 9.69 2.69 18.81; C105 9.29 1.24 18.68; O106 10.01 3.18 17.47; H107 8.95 4.61 19.45; H108 7.71 3.54 18.79; H109 8.36 3.24 20.40; H110 10.60 2.77 19.41; H111 10.06 0.66 18.16; H112 9.15 0.81 19.68; H113 8.35 1.14 18.14; O117 12.66 2.91 16.45", "the saddle": "Si72 8.29 6.30 14.75; Si74 7.32 1.94 14.78; O96 8.60 4.94 15.62; H97 7.80 4.08 15.70; O98 7.21 3.03 15.97; H99 8.08 2.94 16.86; O100 11.22 5.24 15.53; V101 10.25 4.47 16.84; O102 10.35 5.51 18.01; C103 8.80 3.08 19.88; C104 9.16 2.28 18.65; C105 8.31 1.05 18.45; O106 9.02 3.12 17.47; H107 9.41 3.98 19.95; H108 7.75 3.38 19.84; H109 8.96 2.48 20.77; H110 10.22 2.00 18.68; H111 8.60 0.50 17.55; H112 8.43 0.38 19.31; H113 7.25 1.31 18.38; O117 11.53 3.25 17.13", "the path's end": "Si72 8.31 6.26 14.76; Si74 7.27 1.92 14.77; O96 8.65 4.91 15.61; H97 7.37 3.85 15.79; O98 7.00 2.95 16.00; H99 8.10 2.91 17.10; O100 11.27 5.28 15.53; V101 10.18 4.53 16.75; O102 10.25 5.56 17.94; C103 8.87 3.02 19.97; C104 9.19 2.25 18.71; C105 8.37 0.99 18.53; O106 8.95 3.13 17.56; H107 9.44 3.95 20.02; H108 7.81 3.27 20.02; H109 9.12 2.42 20.85; H110 10.25 2.02 18.67; H111 8.64 0.48 17.60; H112 8.55 0.32 19.36; H113 7.30 1.22 18.51; O117 11.41 3.24 17.06"}, "run_times": ["search for the lowest product with the learned potential PET-MAD and D3(BJ), 2 runs (124 to 136 atoms): 869 to 922 s each on 16 vCPUs (AMD EPYC).", "first guesses at the step's saddles with the learned potential PET-MAD and D3(BJ), 2 runs (124 to 136 atoms): 597 to 1,097 s each on 16 vCPUs (AMD EPYC).", "relaxations with a learned potential, and not DFT, 2 runs (112 to 124 atoms): 31 to 68 s each on one shared H100.", "checks of the proposed structures with the learned potential PET-MAD and D3(BJ), 3 runs (124 to 136 atoms): 82 to 278 s each on 8 vCPUs (AMD EPYC, Intel Xeon).", "r²SCAN+rVV10 relaxation in our DFT code, with the learned potential PET-MAD choosing the steps, 12 runs (101 to 124 atoms): 30 to 185 s each on 16 vCPUs (AMD EPYC, Intel Xeon).", "r²SCAN+rVV10 single point in our DFT code, with a search for lower electronic states, 16 runs (101 to 124 atoms): 40 to 480 s each on 16 vCPUs (AMD EPYC, Intel Xeon, Intel Xeon 6975P-C).", "r²SCAN+rVV10 relaxation of a molecule in our DFT code, with the learned potential PET-MAD choosing the steps (35 atoms): 56 s on 16 vCPUs (Intel Xeon).", "r²SCAN+rVV10 single point of a molecule in our DFT code, with a search for lower electronic states (35 atoms): 51 s on 16 vCPUs (AMD EPYC).", "search for the step's paths with the learned potential PET-MAD and D3(BJ) (124 atoms): 2,493 s on 16 vCPUs (Intel Xeon).", "searches for saddles and their ends with a learned potential, and not DFT, 3 runs (124 atoms): 53 to 173 s each on one shared H100.", "turning groups about their bonds, with no energies: 4 s on 4 vCPUs (AMD EPYC).", "r²SCAN+rVV10 search for saddles and their ends in our DFT code, with the learned potential PET-MAD choosing the steps (124 atoms): 1,241 s on 16 vCPUs (AMD EPYC).", "r²SCAN+rVV10 relaxation of a molecule in our DFT code, with the learned potential PET-MAD choosing the steps, 2 runs (12 atoms): 32 to 34 s each on 8 vCPUs (AMD EPYC).", "r²SCAN+rVV10 single point of a molecule in our DFT code, with a search for lower electronic states, 2 runs (12 atoms): 21 to 39 s each on 8 vCPUs (AMD EPYC).", "rev-vdW-DF2 single point of a molecule in our DFT code, with a search for lower electronic states (12 atoms): 22 s on 8 vCPUs (AMD EPYC 9755).", "RPBE single point of a molecule in our DFT code, with a search for lower electronic states (12 atoms): 12 s on 8 vCPUs (AMD EPYC 9755).", "HSE06-D3(BJ) single point of a molecule in our DFT code, with a search for lower electronic states (12 atoms): 37 s on 8 vCPUs (AMD EPYC 9755).", "ωB97M-V single point of a molecule in our DFT code, with a search for lower electronic states (12 atoms): 202 s on 8 vCPUs (Intel Xeon).", "rev-vdW-DF2 single point in our DFT code, with a search for lower electronic states (124 atoms): 49 s on 16 vCPUs (AMD EPYC).", "RPBE single point in our DFT code, with a search for lower electronic states (124 atoms): 28 s on 16 vCPUs (AMD EPYC).", "HSE06-D3(BJ) single point in our DFT code, with a search for lower electronic states (124 atoms): 221 s on 16 vCPUs (AMD EPYC).", "ωB97M-V single point in our DFT code, with a search for lower electronic states (124 atoms): 40 s on one H100.", "rev-vdW-DF2 single points on 3 structures in our DFT code, with a search for lower electronic states (124 atoms): 269 s on 16 vCPUs (Intel Xeon).", "RPBE single points on 3 structures in our DFT code, with a search for lower electronic states (124 atoms): 105 s on 16 vCPUs (Intel Xeon).", "HSE06-D3(BJ) single points on 3 structures in our DFT code, with a search for lower electronic states (124 atoms): 662 s on 16 vCPUs (AMD EPYC).", "ωB97M-V single points on 3 structures in our DFT code, with a search for lower electronic states (124 atoms): 90 s on one H100.", "r²SCAN+rVV10 force constants by finite differences in our DFT code, 4 runs (112 to 124 atoms): 451 to 1,206 s each on 16 vCPUs (AMD EPYC, Intel Xeon).", "r²SCAN+rVV10 force constants by finite differences in our DFT code (12 atoms): 253 s on 8 vCPUs (Intel Xeon).", "single points of a molecule or a capped cluster in HSE06-D3(BJ), ωB97M-V, r²SCAN+rVV10, in a triple-zeta basis, in our DFT code, 5 runs (12 to 29 atoms): 11 to 77 s each on 8 vCPUs (Intel Xeon).", "CCSD(T) of a molecule or a capped cluster in a triple-zeta basis, with MP2 in a quadruple-zeta one, in our DFT code, 3 runs (29 atoms): 146 to 1,688 s each on 32 vCPUs (AMD EPYC, Intel Xeon).", "CCSD(T) of a molecule or a capped cluster in a triple-zeta basis, with MP2 in a quadruple-zeta one, in our DFT code (17 atoms): 91 s on 16 vCPUs (Intel Xeon).", "CCSD(T) of a molecule or a capped cluster in a triple-zeta basis, with MP2 in a quadruple-zeta one, in our DFT code (12 atoms): 40 s on 8 vCPUs (Intel Xeon)."]}